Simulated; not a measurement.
{"formula": "TlCuPSe3", "space_group": "P2_1/c", "property": "spin–orbit splittings at the band edges", "method": {"name": "r²SCAN with spin–orbit coupling", "program": "dft", "known_error": "In our tests on 11 semiconductors with no atom heavier than tellurium, r²SCAN's split-off energies were typically 5% under the measured ones (in Carrier and Wei, arXiv:cond-mat/0403409), while its gaps are usually too narrow, and its spin splittings have had only one test against measurement (Sakano et al., arXiv:1205.3005)."}, "notes": ["The bands, and so the gap, were made self-consistent with spin–orbit coupling, with no atom moved.", "The crystal has an inversion, which with time reversal keeps every level twofold, so no band's spins are split.", "Coordinates of k are in the reciprocal axes of the conventional cell.", "The remaining notes are on the crystal's structure and ground state.", "r²SCAN puts Cu's and Ag's filled d levels too high, so such a compound's gap is typically 0.6 to 1.1 eV too narrow, and can close.", "With spin–orbit coupling a gap in r²SCAN is usually too narrow, so it needn't be nearer the real one than the gap without."], "caution": "The crystal's structure or ground state is in some doubt; see the notes after the results.", "values": {"r²SCAN_gap_without_the_coupling_eV": 1.92, "r²SCAN_gap_with_the_coupling_eV": 1.64, "valence_top_at": "near k = (0, 0.29, 0)", "conduction_bottom_at": "Γ", "valence_spin_splitting_meV": 0, "valence_spin_splitting_coefficient_α_eV_Å": 0, "conduction_spin_splitting_meV": 0, "conduction_spin_splitting_coefficient_α_eV_Å": 0}, "structure": {"cell": {"a": 7.634, "b": 9.256, "c": 11.476, "beta": 130.62}, "sites": [["Tl", "4e", 0.2149, 0.032, 0.2537], ["Cu", "4e", 0.4162, 0.164, 0.734], ["P", "4e", 0.426, 0.6019, 0.4297], ["Se", "4e", 0.1763, 0.5259, 0.1931], ["Se", "4e", 0.27, 0.2226, 1.0064], ["Se", "4e", 0.2707, 0.7236, 0.5093]], "relaxed_in": "r²SCAN", "starting_structure": "a measured one from the Crystallography Open Database"}, "ground_state": {"method": "r²SCAN", "program": "dft", "energy_above_hull_meV_per_atom": 0, "magnetic_order": "none"}, "notes_on_the_results": {"notes": ["Without the coupling, neither edge is a threefold level that lies clear of the other bands, so no split-off energy is given.", "The remaining notes are on the crystal's structure and ground state.", "The ground state's band edges weren't searched for again with spin–orbit coupling, so its gap with that may be too wide."]}, "run_times": {"this_property": ["r²SCAN+SOC single point with band energies (24 atoms, 3×3×3 k-mesh, with a search for the band edges over many further k-points): 40 s on 16 vCPUs (AMD EPYC)."]}}